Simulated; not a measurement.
{"formula": "Sc2CoNi3", "space_group": "P6_3/mmc", "property": "Bader charges", "method": {"name": "r²SCAN, with Bader's analysis of the density", "program": "our DFT code", "known_error": "In our tests on over 100 crystals, our DFT code's and VASP's mean charges of an element differed by 0.01 e in the median, and by about 0.3 e at most, in perchlorates, where our DFT code's match a calculation with all the electrons."}, "notes": ["A Bader charge is not an oxidation state: in a salt it's usually smaller, and in an alloy it also counts how the atoms share the space.", "Our own script averages the atoms' charges, and gives any maximum of the density on a bond between two like atoms of a non-metal or metalloid to those atoms.", "Electrons between the atoms, as in an electride, count as an atom's unless the density has a maximum there.", "The remaining notes are on the crystal's structure and ground state.", "r²SCAN puts the magnetic metals Cr, Fe and Co too low in energy beside many of their compounds, so one that has been made can seem unstable, most of all where that element is among its competing phases.", "r²SCAN can give a metal moments that are too large, or that the real one lacks, and can choose the wrong order."], "caution": "The crystal's structure or ground state is in some doubt; see the notes after the results.", "values": {"mean_charges_e": {"Sc": 1.49, "Co": -0.56, "Ni": -0.81}, "mean_basin_volumes_Å3": {"Sc": 10.7, "Co": 14.8, "Ni": 15.1}}, "structure": {"cell": {"a": 4.898, "c": 7.855}, "sites": [["Sc", "4f", "1/3", "2/3", 0.0615], ["Co", "2a", 0, 0, 0], ["Ni", "6h", 0.8327, 0.6654, 0.25]], "relaxed_in": "r²SCAN", "starting_structure": "a calculated one from the Alexandria database"}, "ground_state": {"method": "r²SCAN", "program": "our DFT code", "energy_above_hull_meV_per_atom": 45, "magnetic_order": "antiferromagnetic"}, "notes_on_the_results": {"notes": ["The remaining notes are on the crystal's structure and ground state.", "In its magnetic order, a distortion strains the crystal by up to 0.7% and shifts atoms by up to 0.05 Å, which is averaged out in the structure that is given."]}, "run_times": {"this_property": ["Our DFT code, r²SCAN single point with Bader charges (24 atoms, 280 k-points, spin-polarised): 2.0 min on 16 vCPUs (Intel Xeon)."]}}